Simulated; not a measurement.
{"formula": "C17H11BCl2F2N2O2", "space_group": "P-1", "property": "orbital make-up of the electronic states", "method": {"name": "r²SCAN+rVV10, with Löwdin's projections of the states", "program": "our DFT code", "known_error": "In our tests on 61 crystals, our DFT code and VASP agreed within 0.05 eV on a centre and 1 point on a share nine times in ten, but another choice of orbitals often changes a share by 10 to 60% of itself, and typically moves a centre by 0.1 eV, or by 0.3 for an early metal's d and 0.7 for a metal's p."}, "notes": ["Our DFT code projects the states on free atoms' orbitals, made orthogonal by Löwdin's method, and our own script averages over energy, so counts and shares are approximate.", "A shell's centre is the mean energy of the middle 80% of its filled states, over all its element's atoms, and its marks are the means around their 10% and 90% points. Its count includes its share of the bonds, so a formally empty shell has one too.", "Energies are from the valence-band top, and states are counted down to −12 eV. A shell may have gaps between its marks, so its centre is a mean and needn't be a level. Weight in a distant band can pull a mark far out, and the centre too.", "The shares of the highest filled and the lowest empty state are means over any states that are degenerate with them. Those within 0.3 eV can differ, since a flatter band nearby can outweigh that state.", "The rest of the states lies in shells that aren't named, such as most elements' outer s, or in no orbital, as between the atoms."], "caution": "Some of these results are doubtful; see the notes after them.", "values": {"filled_shells": {"C 2p": {"electrons_per_atom": 2.7, "centre_eV": -5.23, "lower_mark_eV": -9.7, "upper_mark_eV": -1.2}, "H 1s": {"electrons_per_atom": 0.7, "centre_eV": -6.21, "lower_mark_eV": -10.2, "upper_mark_eV": -3.4}, "B 2p": {"electrons_per_atom": 1.1, "centre_eV": -7.01, "lower_mark_eV": -9.9, "upper_mark_eV": -5.2}, "O 2p": {"electrons_per_atom": 4.4, "centre_eV": -4.2, "lower_mark_eV": -7.9, "upper_mark_eV": -1.5}, "N 2p": {"electrons_per_atom": 3.6, "centre_eV": -5.83, "lower_mark_eV": -10.2, "upper_mark_eV": -1.4}, "Cl 3p": {"electrons_per_atom": 5.0, "centre_eV": -3.8, "lower_mark_eV": -7.4, "upper_mark_eV": -2.0}, "F 2p": {"electrons_per_atom": 5.5, "centre_eV": -4.72, "lower_mark_eV": -7.4, "upper_mark_eV": -3.1}}, "shares_within_0.3_eV_of_the_valence_band_top_percent": {"C 2p": 83, "Cl 3p": 15, "O 2p": 1, "the rest": 1}, "shares_within_0.3_eV_of_the_conduction_band_bottom_percent": {"C 2p": 83, "N 2p": 6, "Cl 3p": 5, "O 2p": 2, "the rest": 3}, "shares_of_the_highest_filled_state_percent": {"C 2p": 84, "Cl 3p": 14, "O 2p": 1, "the rest": 1}, "shares_of_the_lowest_empty_state_percent": {"C 2p": 83, "N 2p": 7, "Cl 3p": 5, "O 2p": 2, "B 2p": 1, "the rest": 3}}, "structure": {"cell": {"a": 7.743, "b": 10.236, "c": 10.166, "alpha": 95.57, "beta": 102.99, "gamma": 96.59}, "sites": [["C", "2i", 0.0033, 0.0112, 0.1774], ["C", "2i", 0.0174, 0.6373, 0.7463], ["C", "2i", 0.0313, 0.7672, 0.7145], ["C", "2i", 0.0578, 0.5572, 0.18], ["C", "2i", 0.0666, 0.4306, 0.7401], ["C", "2i", 0.0791, 0.14, 0.2371], ["C", "2i", 0.0876, 0.4265, 0.1752], ["C", "2i", 0.1085, 0.9248, 0.1318], ["C", "2i", 0.1455, 0.8075, 0.6324], ["C", "2i", 0.1724, 0.9286, 0.5794], ["C", "2i", 0.2625, 0.1802, 0.2504], ["C", "2i", 0.2868, 0.9145, 0.4941], ["C", "2i", 0.2907, 0.9647, 0.1451], ["C", "2i", 0.328, 0.7847, 0.4971], ["C", "2i", 0.3667, 0.0932, 0.2044], ["C", "2i", 0.409, 0.8735, 0.1026], ["C", "2i", 0.4233, 0.6546, 0.0131], ["H", "2i", 0.0473, 0.8265, 0.0832], ["H", "2i", 0.1176, 0.6354, 0.134], ["H", "2i", 0.1116, 0.0152, 0.6014], ["H", "2i", 0.139, 0.0197, 0.8374], ["H", "2i", 0.1759, 0.381, 0.1226], ["H", "2i", 0.3234, 0.2785, 0.2996], ["H", "2i", 0.3355, 0.9861, 0.4351], ["H", "2i", 0.3273, 0.5709, 0.9568], ["H", "2i", 0.5086, 0.1229, 0.2148], ["H", "2i", 0.4994, 0.3723, 0.8922], ["H", "2i", 0.5123, 0.6896, 0.951], ["B", "2i", 0.2607, 0.5761, 0.6164], ["O", "2i", 0.3173, 0.7549, 0.0435], ["O", "2i", 0.4302, 0.0998, 0.8797], ["N", "2i", 0.114, 0.5459, 0.6964], ["N", "2i", 0.245, 0.7197, 0.5796], ["Cl", "2i", 0.1569, 0.2917, 0.7046], ["Cl", "2i", 0.4663, 0.714, 0.4132], ["F", "2i", 0.2316, 0.4867, 0.5011], ["F", "2i", 0.4284, 0.5729, 0.7015]], "relaxed_in": "r²SCAN+rVV10", "starting_structure": "a measured one from the Crystallography Open Database"}, "ground_state": {"method": "r²SCAN+rVV10", "program": "our DFT code", "energy_above_hull_meV_per_atom": 299, "magnetic_order": "none"}, "notes_on_the_results": {"notes": ["What a shell has below the lowest energy that is counted, as in the 2s bands of N, O and F, is left out, so its count can be short. That limit may run through a band here, so the marks and centres of H 1s and N 2p may depend on it.", "The remaining notes are on the crystal's structure and ground state.", "In our tests on crystals of molecules, so narrow a gap in r²SCAN+rVV10 was typically 25 to 40% narrower than HSE06's, which may itself be too narrow."]}, "run_times": {"this_property": ["Our DFT code, r²SCAN+rVV10 single point with density of states (74 atoms, 36 k-points, 288-point k-mesh for the density of states): 4.8 min on 16 vCPUs (Intel Xeon)."]}}